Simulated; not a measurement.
{"formula": "BiSb2", "space_group": "P-3m1", "property": "optical response and colour of a metal", "method": {"name": "r²SCAN+rVV10", "program": "dft", "known_error": "In our tests on 21 metals, its reflectance near 633 nm missed the measured one by 4 percentage points in the median, but by 19 to 28 in copper, TiN and AuAl₂, and in an earlier test by 38 in VN."}, "notes": ["The spectrum is that of independent particles, without local fields or spin–orbit coupling. The free electrons' damping isn't calculated, but taken as 0.1 eV. The transitions between bands are smeared by 0.1 eV, and their lifetimes, which would smooth peaks and dips, are left out.", "A reflectance is a flat surface's at normal incidence, and the colour is that of its mirror reflection in daylight. They and ε are means over polarisations. The film is free-standing and has that mean ε, and the sunlight is AM1.5G. The sphere is far smaller than the wavelength, and a value for a range is a mean over photon energy.", "Local fields would change ε most for light polarised perpendicular to its layers.", "The lowest plasmon is taken as the first energy at which ε₁ rises through zero with an ε₂ under 2, or under 5 if that zero is sharp. The strongest peak of energy loss can lie far higher. Over 8 eV ε₁ often grazes zero, so the plasmon can be many eV wide, and another zero could have counted. Its energy hasn't been tested against measurement."], "caution": "The crystal's structure or ground state is in some doubt; see the notes after the results.", "structure": {"cell": {"a": 4.391, "c": 23.262}, "sites": [["Bi", "2c", 0, 0, 0.1154], ["Bi", "2d", "1/3", "2/3", 0.4447], ["Sb", "2c", 0, 0, 0.3769], ["Sb", "2d", "1/3", "2/3", 0.2183], ["Sb", "2d", "1/3", "2/3", 0.718], ["Sb", "2d", "1/3", "2/3", 0.9526]], "relaxed_in": "r²SCAN+rVV10", "starting_structure": "a calculated one, made by putting other elements into a structure from the Materials Project or the Crystallography Open Database and relaxing it with the learned potential PET-OMat"}, "values": {"unscreened_plasma_energy_of_free_electrons_eV": 1.96, "polarisation_of_plasmon_and_onset": "none, as they are those of the mean ε", "lowest_plasmon_eV": 14.94, "interband_onset_eV": null, "reflectance_percent": {"450 nm": 78, "550 nm": 77, "633 nm": 70, "650 nm": 70}, "permittivity_at_633_nm": {"ε1": -8.2, "ε2": 45}, "interband_ε2": {"0.5 eV": 88, "0.75 eV": 71, "1 eV": 64, "1.25 eV": 63, "1.5 eV": 58, "2 eV": 45, "3 eV": 10, "5 eV": 4.0}, "plasmonic_quality_−ε1/ε2_at_633_nm": 0.18, "colour_CIELAB": {"L*": 90, "a*": -3, "b*": -2, "C*": 4}, "sunlight_absorbed_by_an_opaque_piece_percent": 28, "daylight_through_a_10_nm_film_percent": 8, "width_of_hyperbolic_range_eV": 0.0, "absorption_of_a_small_sphere_in_water_um2_per_um3": {"400 to 700 nm": 7.1, "700 to 1350 nm": 2.2}, "mean_interband_ε2_from_800_to_2500_nm": 67}, "ground_state": {"method": "r²SCAN+rVV10", "program": "dft", "energy_above_hull_meV_per_atom": 13, "magnetic_order": "none"}, "notes_on_the_results": {"notes": ["The free electrons' plasma energy is 1.96 eV (2.0 across c and 1.9 along c). The mean ε₁ first rises through zero at 0.11 eV, but with an ε₂ of 234 that is too damped to count as a plasmon. The lowest zero that is sharp, or has little loss, is the plasmon at 14.94 eV.", "Up to 8 eV, the mean ε₂ of the transitions between bands has local peaks of 6.0 at 5.6 eV and 4.1 at 7.3 eV. It is already over 1 at 0.3 eV, the lowest energy that is looked at, so no onset is given. A clear window, in which it stays under 1 just above the plasmon, is looked for only where the plasmon lies under 5 eV.", "At 633 nm, by axis, ε is −18 + 40i across c and 12 + 55i along c. Depending on the polarisation, it reflects 73% across c and 66% along c, a contrast of 7 points.", "Between 0.5 and 5 eV, a small sphere of it in water absorbs with its most prominent peak at 4.67 eV, where its cross-section for each volume is 136 μm² per μm³ and ε is −3.7 + 3.3i for the polarisation that absorbs most. The sphere's plasmon needs ε₁ near −3.5 and a small ε₂.", "From 1.31 eV to 2.09 eV, ε₁ is negative for one polarisation and positive for another. But to count as hyperbolic it has to be larger in size than ε₂ in both, and no such range is 0.05 eV wide. Within that stretch it comes nearest at 1.61 eV, where ε is −19 + 54i across c and 17 + 47i along c.", "The remaining notes are on the crystal's structure and ground state.", "Another structure of this formula, one built by analogy with a form of Y₃Bi₂Sb, in space group Cm, lies 5 meV per atom below the crystal."]}, "run_times": {"this_property": ["r²SCAN+rVV10 single point with independent-particle optics (12 atoms, 225 k-points, 195 bands, k·p interpolation between the k-points): 65 s on 16 vCPUs (Intel Xeon)."]}}